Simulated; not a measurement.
{"formula": "Zn2SnSiN4", "space_group": "Pmn2_1", "property": "point defect", "of": {"defect": "Zn vacancy"}, "method": {"name": "r²SCAN supercell at one k-point, searched from several starting structures in PBEsol, corrected for its size, and set against HSE06's band edges", "program": "VASP 6.6.1, with our DFT code for the band edges and the permittivity, and pydefect 0.10.1 for the correction", "known_error": "This sort of defect wasn't checked systematically, but donors' levels deeper than 0.1 eV were 0.4 eV from measured ones on average, and anion vacancies' 0.6 eV, and localised holes were up to 0.8 eV too deep; formation energies were 0.5 eV off for Schottky and Frenkel pairs, nearly all in halides, and a like calculation of neutral oxygen vacancies was 0.8 eV off."}, "notes": ["Charges from +4 to −2 were calculated, in a supercell of 64 atoms whose images lie 10.0 Å apart. There, at one mean-value k-point, away from Γ, VASP relaxed 38 defect structures with PBEsol, and then, with r²SCAN, the best at each charge that the defect held. A relaxation stops, often at its first step in the second functional, once it is predicted to gain under 4 meV more in the first or 8 meV in the second, and that gain is counted. One that runs out of steps may have up to 50 meV left. The size correction (after Kumagai and Oba) uses a static permittivity of 9.6 to 11.1 by axis.", "At a charge of 0 or above, the vacancy's holes can bond the anions around it in many ways. So further starting structures brought those anions together, or moved one towards the empty site. The most promising new structures, if any, were also relaxed in r²SCAN, and count where it finds them clearly lower. A still lower one isn't ruled out.", "The remaining notes are on the crystal's structure and ground state.", "The gap in r²SCAN is typically 20 to 30% too narrow, by our tests."], "caution": "Some of these results are doubtful; see the notes after them.", "values": {"host_band_gap_eV": 2.55, "stable_charges": null, "transition_levels": [{"charges": "0/-1", "above_valence_band_eV": null, "below_conduction_band_eV": null}, {"charges": "-1/-2", "above_valence_band_eV": 1.28, "below_conduction_band_eV": 1.27, "kind": "hole localised at the defect"}], "formation_energy_with_fermi_level_at_valence_band_top_eV": {"+1": 5.24, "0": null, "-1": 6.22, "-2": 7.5}, "formation_energy_with_fermi_level_in_mid_gap_eV": 4.94, "growth_for_these_energies": {"chemical_potentials_from_elements_at_0_K_eV": {"Zn": 0.0}, "in_equilibrium_with": ["the phases into which the crystal would decompose, in its place", "elemental Sn", "elemental Zn", "solid ZnSnN₂ from the Materials Project"]}, "unpaired_electrons": {"-1": 1, "-2": 0}}, "structure": {"cell": {"a": 6.348, "b": 5.623, "c": 5.256}, "sites": [["Zn", "4b", 0.2486, 0.1654, 0], ["Sn", "2a", 0, 0.347, 0.5001], ["Si", "2a", 0, 0.6733, 0.0013], ["N", "2a", 0, 0.3771, 0.8934], ["N", "2a", 0, 0.6765, 0.3331], ["N", "4b", 0.2246, 0.8224, 0.8881]], "relaxed_in": "r²SCAN", "starting_structure": "a calculated one from the Alexandria database"}, "ground_state": {"method": "r²SCAN", "program": "our DFT code", "energy_above_hull_meV_per_atom": 21, "magnetic_order": "none"}, "notes_on_the_results": {"notes": ["Aligned by the mean electrostatic potential, HSE06's valence-band top lies 0.69 eV below r²SCAN's, and its conduction-band bottom 0.24 eV above r²SCAN's, whose gap is 1.63 eV with the supercell's settings. These values leave out spin–orbit coupling, which hardly changes the ground state's gap. Unless it is said below, a deep level stays put while those edges move, so its depth changes by that edge's shift.", "The level (0/−1) isn't given: a further hole may well be held like the one before it, but this method can't show how deeply. At the level (−1/−2) the hole is localised on a single N (one with 1 Si, 1 Sn and 1 Zn neighbours). Its energy is taken from the orbital that it empties, in the distorted cell with that orbital filled, since r²SCAN would spread it out, and moves with the valence-band top from r²SCAN to HSE06. In our tests holes that spread this far over their neighbours came out 0.2 to 0.3 eV too deep in a cell of the usual size.", "At a charge of −2, its 4 nearest N (at first 2.02 to 2.05 Å away) move about 0.1 Å outwards. At a charge of +1, with one unpaired electron and 85% of the atoms' spin on two N, one N atom nearby moves 1.0 Å, and then has 1 N at 1.39 Å, while one other N atom moves 0.9 Å. At a charge of −1 the defect has the localised hole. 49% of its orbital is on one N, with 23% in all on three more N nearby. The first N's bond to Si, of 1.70 Å, lengthens by 0.06 Å, its bond to Zn, of 1.99 Å, lengthens by 0.02 Å, and its bond to Sn, of 2.02 Å, lengthens by 0.05 Å.", "By these energies the crystal can't form from N₂ at 1000 K and 1 bar (−1.03 eV for N), so, of the growths that its competing phases allow, the one that needs the least of that gas is taken, whether or not it is the best. These energies put the crystal 21 meV per atom above its competing phases of other formulas, which is within the functional's error, so it is taken as level with them, which narrows the chemical potentials' range or fixes them.", "The following capture's numbers are only for information, and aren't settled, since the carrier is loosely trapped, and in GaN such a one's emission came out 0.8 eV too low. At a charge of −1 the defect can capture an electron from the conduction-band bottom, which frees 1.27 eV. The atoms then move, by 1.5 amu^½ Å in mass-weighted distance, and give 0.44 eV to phonons, so the emission peaks at 0.83 eV. Of that relaxation, 0.18 eV is the correction for the cell's size, mostly for the ions' polarisation beyond it. The motion and its forces are only those within the cell. By the forces that set off that motion, the phonons' mean energy is 69 meV, and so the Huang–Rhys factor is 6.4. That makes the band 0.41 eV wide at half its height in the cold, and 0.44 eV at 300 K. The two states' parabolas cross 0.39 eV up, which is the classical barrier to capture without light. Any error in HSE06's gap passes into these energies.", "These further numbers aren't settled. A state at a charge of +2 isn't counted, since this method can't put a further, loosely held hole on the same footing as the trapped first one. If it is counted, then by r²SCAN's own states, at +4, +3, +2, +1, 0, −1 and −2, without the trapped one, the metastable (0/−1) lies 0.21 eV above the valence-band top, (+2/+1) lies 0.39 eV above the valence-band top and (+1/−1) lies 0.75 eV above the valence-band top. A carrier in a wide orbital is counted from its band edge there, and moves with it from r²SCAN to HSE06. The energy of so spread a hole depends on the cell. At its one k-point, the perfect crystal's highest filled level lies 0.09 eV below the valence-band top.", "With the Fermi level at the valence-band top, Sn on Zn's site and a distant vacancy of Sn together cost 3.1 eV less, so there this vacancy may turn into such a pair. Whether a charge more positive than 0 is stable isn't known, since that turns on an energy that this method can't give.", "These numbers aren't settled, and are only for information. The charges that came out stable are +1, −1 and −2. With the Fermi level at the valence-band top, the formation energy came out at 6.10 eV or less at a charge of 0. A bound isn't a run's energy, but that of the next charge with a weakly bound carrier added. Counted from the valence-band top, the runs put the level (+1/−1) at 0.49 eV.", "Only the nearest neighbours are listed, so longer bonds may be left out. HSE06 often makes so wide a gap too narrow, by a few tenths of an eV or, in the widest, by over 2 eV, so levels may lie further from one edge or both than is given, and one just inside the true gap may be missed. The edges' error also passes into the formation energies of charged states, and of those with a shallow or localised carrier."]}, "run_times": {"this_property": ["Our DFT code, r²SCAN single point (16 atoms, 48 k-points): 18 s on 4 vCPUs (Intel Xeon Platinum 8124M).", "Our DFT code, HSE06 single point (16 atoms, 54 k-points): 41 s on 16 vCPUs (AMD EPYC).", "Our DFT code, r²SCAN single point with band energies (16 atoms, 108 k-points, bands at 4 k-points): 18 s on 4 vCPUs (AMD EPYC).", "Our DFT code, r²SCAN DFPT Γ-point phonons, permittivity and Born charges with their ground state (16 atoms, 96 k-points, further k-points of its own for the field's response): 69 s on 16 vCPUs (AMD EPYC).", "pydefect, finite-size charge corrections, 39 runs: 2 to 3 s each on 4 vCPUs, summing to 86 s.", "Its runs, timed or not, include those on the perfect crystal, and any on an element, but not those behind its hull of competing phases."]}}